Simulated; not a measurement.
{"formula": "Sc6SbS4", "space_group": "Cmcm", "property": "Bader charges", "method": {"name": "r²SCAN, with Bader's analysis of the density", "program": "our DFT code", "known_error": "In our tests on over 100 crystals, our DFT code's and VASP's mean charges of an element differed by 0.01 e in the median, and by about 0.3 e at most, in perchlorates, where our DFT code's match a calculation with all the electrons."}, "notes": ["Sites are numbered by element in the order of the structure's list, and are given only where an element's atoms differ by 0.05 e or more.", "A Bader charge is not an oxidation state: in a salt it's usually smaller, and in an alloy it also counts how the atoms share the space.", "Our own script averages the atoms' charges, and gives any maximum of the density on a bond between two like atoms of a non-metal or metalloid to those atoms.", "Electrons between the atoms, as in an electride, count as an atom's unless the density has a maximum there.", "The values leave out spin–orbit coupling."], "structure": {"cell": {"a": 3.77, "b": 12.114, "c": 18.675}, "sites": [["Sc", "4a", 0, 0, 0], ["Sc", "4c", 0, 0.1518, 0.25], ["Sc", "8f", 0, 0.2738, 0.5848], ["Sc", "8f", 0, 0.4595, 0.1596], ["Sb", "4c", 0, 0.8327, 0.25], ["S", "8f", 0, 0.0916, 0.1227], ["S", "8f", 0, 0.3615, 0.0409]], "relaxed_in": "r²SCAN", "starting_structure": "a calculated one from the Alexandria database"}, "values": {"mean_charges_e": {"Sc": 1.45, "Sb": -1.97, "S": -1.69}, "charges_of_unlike_sites_e": {"Sc1": 1.62, "Sc2": 1.36, "Sc3": 1.58, "Sc4": 1.29, "S1": -1.72, "S2": -1.65}, "mean_basin_volumes_Å3": {"Sc": 12.4, "Sb": 39.0, "S": 24.9}}, "ground_state": {"method": "r²SCAN", "program": "our DFT code", "energy_above_hull_meV_per_atom": 20, "magnetic_order": "none"}, "run_times": {"this_property": ["Our DFT code, r²SCAN single point with Bader charges (22 atoms, 216 k-points): 36 s on 16 vCPUs (AMD EPYC)."]}}